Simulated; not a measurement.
{"formula": "MgRhPd6", "space_group": "P4/mmm", "property": "Bader charges", "method": {"name": "r²SCAN, with Bader's analysis of the density", "program": "our DFT code", "known_error": "In our tests on over 100 crystals, our DFT code's and VASP's mean charges of an element differed by 0.01 e in the median, and by about 0.3 e at most, in perchlorates, where our DFT code's match a calculation with all the electrons."}, "notes": ["Sites are numbered by element in the order of the structure's list, and are given only where an element's atoms differ by 0.05 e or more.", "A Bader charge is not an oxidation state: in a salt it's usually smaller, and in an alloy it also counts how the atoms share the space.", "Our own script averages the atoms' charges, and gives any maximum of the density on a bond between two like atoms of a non-metal or metalloid to those atoms.", "Electrons between the atoms, as in an electride, count as an atom's unless the density has a maximum there.", "The remaining notes are on the crystal's structure and ground state.", "r²SCAN can give a metal moments that are too large, or that the real one lacks, and can choose the wrong order."], "caution": "The crystal's structure or ground state is in some doubt; see the notes after the results.", "values": {"mean_charges_e": {"Mg": 1.61, "Rh": 0.14, "Pd": -0.29}, "charges_of_unlike_sites_e": {"Pd1": -0.54, "Pd2": -0.06, "Pd3": -0.29}, "mean_basin_volumes_Å3": {"Mg": 5.3, "Rh": 14.8, "Pd": 16.6}}, "structure": {"cell": {"a": 3.899, "c": 7.866}, "sites": [["Mg", "1a", 0, 0, 0], ["Rh", "1b", 0, 0, 0.5], ["Pd", "1c", 0.5, 0.5, 0], ["Pd", "1d", 0.5, 0.5, 0.5], ["Pd", "4i", 0, 0.5, 0.2532]], "relaxed_in": "r²SCAN", "starting_structure": "a calculated one from the Alexandria database"}, "ground_state": {"method": "r²SCAN", "program": "our DFT code", "energy_above_hull_meV_per_atom": 53, "magnetic_order": "ferromagnetic"}, "notes_on_the_results": {"notes": ["The remaining notes are on the crystal's structure and ground state.", "The ground state leaves out spin–orbit coupling, which is strong on Rh, and can change or remove the moments, and with them the order and any gap."]}, "run_times": {"this_property": ["Our DFT code, r²SCAN single point with Bader charges (8 atoms, 784 k-points, spin-polarised): 82 s on 4 vCPUs (AMD EPYC)."]}}